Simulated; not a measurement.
{"formula": "Ba6PdAs2N", "space_group": "P2_1/c", "property": "magnetic ground state among collinear orders", "method": {"name": "r²SCAN+rVV10", "program": "dft", "known_error": "On metals with no moment on V to Ni or in an f shell in our tests, it told rightly whether a magnet has a net moment or is an antiferromagnet in 4 of 7, gave moments to 7 of 18 that have no magnetic order, and made weak magnets' moments several times too large. Its competing phases and elements may have used any of our builds. Put on one zero, their energies agreed within 0.13 meV per atom in nine of ten, but about one magnetic run in fifty ended in another state."}, "notes": ["The polarisation is averaged over about 0.1 eV."], "caution": "Some of these results are doubtful; see the notes after them.", "values": {"magnetic_order": "ferromagnetic", "kind_of_order_is_decided_in_this_method": true, "net_moment_μB_per_formula_unit": 1.0, "magnetisation_T": 0.034, "spin_polarisation_at_fermi_level_percent": 78, "list_of_orders": [{"order": "parallel spins", "energy_meV_per_magnetic_atom": 0}, {"order": "no moments", "energy_meV_per_magnetic_atom": 9.2}]}, "structure": {"cell": {"a": 7.555, "b": 8.401, "c": 13.143, "beta": 124.44}, "sites": [["Ba", "4e", 0.1415, 0.1718, 0.44], ["Ba", "4e", 0.2735, 0.7042, 0.4378], ["Ba", "4e", 0.3952, 0.0486, 0.2683], ["Pd", "2a", 0, 0, 0], ["As", "4e", 0.2093, 0.0915, 0.7499], ["N", "2d", 0.5, 0, 0.5]], "relaxed_in": "r²SCAN+rVV10", "starting_structure": "a calculated one from the Alexandria database"}, "ground_state": {"method": "r²SCAN+rVV10", "program": "dft", "energy_above_hull_meV_per_atom": 71}, "notes_on_the_results": {"notes": ["By their coarse meshes of k-points, the list's energies can be several meV off.", "The moment lies between the atoms. DFT often gives a metal weak moments that the real one lacks, so this one's may not be real.", "This is the lowest state found from nine collinear starts. The list's distances and energies, per Ba or As or N atom, are from rougher runs with fewer k-points, on the structure relaxed from parallel spins. With the full k-points, and relaxed only where that promised a gain, the best other state lies 9.3 meV per Ba or As or N atom higher. Most of the moment lies outside the spheres of the atoms that count as magnetic, so these energies aren't couplings between those atoms' spins.", "It isn't a half-metal: the minority spin has a gap of 0.95 eV, but the bands that touch have opposite spins.", "The ground state's bands, in r²SCAN+rVV10, touch or overlap only slightly, and that functional can close a real gap."]}}